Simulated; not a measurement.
{"reaction": "[IrCl(H₂O)₅]³⁺ + e⁻ ⇌ [IrCl(H₂O)₅]²⁺", "what": "Reduction of Ir(IV) with 1 × chloride, at a net charge of +3, to Ir(III), with no proton", "ligand": {"name": "chloride", "as_a_neutral_molecule": "HCl", "SMILES_without_its_movable_protons,_and_with_its_donors_numbered": "[Cl-:1]"}, "about": "An equilibrium in water at 25 °C and infinite dilution, of the sort that decides what wet etches, cleans and polishes dissolve and keep in solution. A complex here has one central atom, and is given in its lowest form found, with whatever number of bound waters that has. Ions and ligands are crossed to fill series, so many of these species would really precipitate, polymerise or react further, or form too slowly to be seen, and none of that is considered.", "series": ["Reduction of M(IV) with 1 × chloride, at a net charge of +3, to M(III), with no proton", "Reduction of Ir(IV) with 1 × L, at a net charge of +3, to Ir(III), with no proton", "Reduction of Ir(IV) with n × chloride, at a net charge of +4 − n, to Ir(III), with no proton", "Reduction of Ir(IV) with 1 × chloride, at a net charge of q, to Ir(III), with no proton"], "method": {"solvent": "There are two models of the water, both inside a continuum. The fuller one gives each solute 12 explicit outer waters, beyond any that are bound to its centre. The other has no outer waters. The continuum has no hydrogen bonds, and hydrates small or highly charged ions too weakly, so without outer waters a reaction that neutralises charge is often too favourable by many powers of ten.", "structures": "The learned potential OrbMol-v2, with a cheap continuum and corrections from DFT, searched the number of bound waters, the donors, the protons' places, the shape and the conformation. The lowest forms were then relaxed in B3LYP-D4 by PySCF, in C-PCM water with SMD's radii, with def2-SVP on H to F, def2-TZVP on heavier atoms (less the main groups' f functions), and diffuse functions on N, chalcogens and halogens. They were ranked by their free energy in ωB97M-V, the main method, less 8 kJ/mol for each bound water, which is our estimate of its gain from outer waters. The lowest was given outer waters, as were any close second and any likely form with one or two more bound waters, which may last only among outer ones. The lowest of those was then taken, by that method and the potential's vibrations, or by DFT's own where those were in doubt. It's used in every method. The model with no outer waters uses the form from which that cluster was begun, which needn't be its own lowest. Except under its clusters, a species is described below as it is with no outer waters.", "outer_waters": "The learned potential searched about 250 arrangements of the outer waters on that form, and B3LYP-D4 relaxed the whole of the likeliest cluster in which the solute keeps its protons and ligands. Its vibrations are from one-sided differences of DFT's forces, less the potential's estimate of their anharmonic error. A solute X has the chemical potential of X(H₂O)₁₂, less that of (H₂O)₁₂ at a twelfth of the liquid's concentration. One minimum so stands for the liquid's many arrangements. Bound waters may come off as it relaxes, which leaves more than 12 outer ones, and those further ones are subtracted at water's own chemical potential. The solute's conformation isn't searched again among the waters, so it may keep an inner hydrogen bond that they would really open. A free ligand, or an ion with only water's ligands, usually has the mean of two or three independent searches. Any CCSD(T) value with outer waters is ωB97M-V's, plus what CCSD(T) changes in the reaction without them, in which each proton is for this counted as H₃O⁺ less H₂O. There is none if a species has another form among the waters.", "free_energies": "All methods share the terms for nuclear motion: a rigid rotor with B3LYP-D4's unscaled harmonic vibrations, from differences of its forces, with Grimme's free-rotor entropy for modes under about 100 cm⁻¹. Small imaginary wavenumbers, which waters' nearly free turns often give, count as real. The terms include the spin's multiplicity and the symmetry number, which for a complex and its clusters is that of its donors on the nearest ideal polyhedron, halved if it's chiral and its ligand isn't. A linear complex has the whole molecule's, if that is larger. Other forms, conformers and orbital degeneracy aren't counted. Solutes are at 1 mol/L, and water is the pure liquid.", "energies": "Final energies are single points by PySCF, in the def2-TZVPD basis with density fitting, in SMD's continuum of water at 25 °C, with SMD18's radii for Br and I and at least 2 Å for each metal. Elements past Kr have def2's scalar-relativistic core potentials, and there is no other relativity, no spin–orbit coupling and no counterpoise correction. The second continuum is C-PCM, with 1.2 times the van der Waals radii (1.32 Å for H, and at least 2.4 Å for metals) and no surface tensions. The values in a vacuum are on the same structures. There most ions with two or more negative charges don't bind their last electrons, which only the basis holds in. Open shells are unrestricted. Several fillings of the centre's open shell were tried where its levels lie close.", "water": "With outer waters, a water molecule's chemical potential is the step from (H₂O)₁₂ to (H₂O)₁₃, by the means of about 16 searches of each. Without them, it's that of one molecule in the continuum, at 55.34 mol/L.", "protons": "With outer waters, the proton's chemical potential is calculated, as the step from (H₂O)₁₂ to H⁺(H₂O)₁₂. Without them it isn't calculated: its hydration free energy is −1112.5 kJ/mol, which Tissandier and colleagues derived from measurements (as given by Kelly, Cramer and Truhlar, J. Phys. Chem. B 111, 408).", "electrons": "The electron is at the standard hydrogen electrode, with H₂ gas at 1 bar calculated in the same method.", "properties": "Charges, spins and Wiberg's bond orders are of ωB97M-V's orbitals in SMD, in intrinsic atomic orbitals that are built on the free atoms' Hartree–Fock orbitals. The frontier levels are that calculation's too, where the lowest empty one is often a diffuse state, and the dipole is about the centre of mass.", "tests": "Of 464 species that were searched again with twice the starts, 13 came out over 14 kJ/mol lower with outer waters, which is 2.5 powers of ten in a constant, and 13 as much higher. The largest fall was 25 kJ/mol. Of 925 searches of outer waters on ions that had several, 1 ended over 25 kJ/mol above their middle one, or the lower of two. Such a stray is left out, but wouldn't be noticed in a complex with a ligand, which nearly always has only one. In 189 reactions with no outer waters, ωB97M-V/def2-QZVPPD was 2.9 kJ/mol from the main method on average (4.2% of their free energies' mean size). In 189 reactions with no outer waters, ωB97M-V by Psi4 was 0.9 kJ/mol from the main method on average (1.3% of their free energies' mean size).", "runs": "The runs below include those on rival forms, whose warnings needn't apply to the forms that are used."}, "doubts": ["Some of these results are doubtful; see the notes after them."], "results": [{"model": "with 12 outer waters", "equation": "[IrCl(H₂O)₅]³⁺ + e⁻ ⇌ [IrCl(H₂O)₅]²⁺", "known_error": "Against 76 potentials that were measured, or follow from measured constants, ωB97M-V's values with 12 outer waters were 0.20 V off on average (34% of their mean size), with a mean error of +0.12. The other methods' average misses were: PBE0-D3(BJ) 0.19, r²SCAN-D4 0.31, CCSD(T) 0.08 (on 12). Between like-charged cases that differ only in the ion or the ligand, the 104 changes were off by 35% of their measured mean size, and 96% of the 83 of 0.2 V or more had the right sign. Within one oxidation state, the 46 changes were off by 14% of their measured mean size, and 100% of the 35 of 0.2 V or more had the right sign. The check of ωB97M-V, whose marks were 0.3 V, 50% and 85%, was passed. For the 11 with this case's charges, the mean error was +0.10, with a standard deviation of 0.11. For the 6 with this ligand, the mean error was +0.02, with a standard deviation of 0.19. Too few have this ion to give an error for those.", "scatter": "Independent searches of one solute's outer waters scatter by about 6 kJ/mol, which here is a standard deviation of about 0.08 in the value.", "standard potential against the hydrogen electrode, in V": {"ωB97M-V": 2.07, "PBE0-D3(BJ)": 1.8, "r²SCAN-D4": 1.45}, "agreement": "The 3 methods agree in sign, and span 0.62, or 30% of ωB97M-V's value. They share the structures and the model of the water, whose errors aren't in that spread."}, {"model": "with no outer waters", "equation": "[IrCl(H₂O)₅]³⁺ + e⁻ ⇌ [IrCl(H₂O)₅]²⁺", "known_error": "Against 76 potentials that were measured, or follow from measured constants, ωB97M-V's values with no outer waters were 0.47 V off on average (83% of their mean size), with a mean error of +0.43. The other methods' average misses were: PBE0-D3(BJ) 0.36, r²SCAN-D4 0.27, LC-ωPBE-D3(BJ) 0.44, CCSD(T) 0.29 (on 12). Between like-charged cases that differ only in the ion or the ligand, the 104 changes were off by 29% of their measured mean size, and 99% of the 83 of 0.2 V or more had the right sign. Within one oxidation state, the 46 changes were off by 18% of their measured mean size, and 100% of the 35 of 0.2 V or more had the right sign. The check of ωB97M-V, whose marks were 0.3 V, 50% and 85%, was missed. For the 11 with this case's charges, the mean error was +0.71, with a standard deviation of 0.29. For the 6 with this ligand, the mean error was +0.51, with a standard deviation of 0.38. Too few have this ion to give an error for those.", "standard potential against the hydrogen electrode, in V": {"ωB97M-V": 3.04, "PBE0-D3(BJ)": 2.63, "r²SCAN-D4": 2.33, "LC-ωPBE-D3(BJ)": 2.78}, "agreement": "The 4 methods agree in sign, and span 0.71, or 23% of ωB97M-V's value. They share the structures and the model of the water, whose errors aren't in that spread.", "in_another_continuum": {"ωB97M-V in C-PCM": 3.86}}], "free_energy's_parts_kJ_per_mol, with H₂ as the reductant": {"ωB97M-V energy in a vacuum": -253.1, "ωB97M-V SMD solvation": 1104.7, "the protons' cited hydration": -1112.5, "B3LYP-D4 nuclear motion, with spin and symmetry": -32.5, "total with no outer waters": -293.4, "ωB97M-V change to the model with outer waters": 94.1, "total with 12 outer waters": -199.3}, "species": [{"species": "[IrCl(H₂O)₅]³⁺", "spin": "doublet", "spins_tried": ["doublet"], "ωB97M-V_⟨S²⟩": 0.753, "coordination_number": 6, "shape": "octahedral", "opposite_each_other": ["Cl and H₂O", "H₂O and H₂O", "H₂O and H₂O"], "bonds_to_the_centre": [{"donor": "Cl", "B3LYP-D4_lengths_Å": [2.247], "ωB97M-V_bond_orders": [0.91]}, {"donor": "H₂O", "B3LYP-D4_lengths_Å": [2.011, 2.012, 2.046, 2.053, 2.056], "ωB97M-V_bond_orders": [0.47, 0.47, 0.37, 0.41, 0.41]}], "ωB97M-V_charges_e": {"Ir": 1.65, "Cl": -0.25, "H₂O, on average": 0.32}, "ωB97M-V_spin_on_the_centre": 0.7, "most_positive_proton": {"on": "O", "ωB97M-V_charge_e": 0.478, "B3LYP-D4_bond_length_Å": 0.979}, "ωB97M-V_levels_eV": {"highest filled": -11.339, "lowest empty": -4.148}, "ωB97M-V_dipole_D": 16.84, "ωB97M-V_SMD_solvation_energy_kJ_per_mol": -2097.5, "B3LYP-D4_zero_point_energy_kJ_per_mol": 353.9, "symmetry_number": 4, "searched": {"relaxations by the learned potential": 396, "constitutions ranked by DFT": 7, "forms that DFT began to relax": 12}, "B3LYP-D4_harmonic_wavenumbers_cm⁻¹": "104 138 160 172 179 202 207 225 242 256 267 286 296 315 380 432 481 492 495 512 557 593 628 762 787 917 951 1016 1033 1073 1620 1630 1646 1654 1679 3623 3633 3644 3648 3654 3702 3709 3711 3717 3730", "B3LYP-D4_atoms_Å": "Ir 0.000 0.000 0.000; Cl -0.352 1.248 1.835; O -1.969 -0.581 0.049; O 1.965 0.604 -0.011; O 0.321 -1.120 -1.682; O 0.476 -1.607 1.111; O -0.425 1.546 -1.215; H -2.591 0.030 -0.394; H -2.126 -1.465 -0.339; H 2.415 0.459 -0.868; H 2.532 0.182 0.666; H -0.336 -1.811 -1.898; H 1.216 -1.498 -1.796; H -0.145 -2.363 1.088; H 1.386 -1.948 0.990; H -1.212 1.452 -1.791; H 0.316 1.886 -1.758", "its_clusters_with_outer_waters": [{"hydrogen_bonds_given_to_the_outer_waters": 10, "hydrogen_bonds_taken_from_them": 1, "ωB97M-V_charge_on_them_e": 1.06, "B3LYP-D4_bonds_to_the_centre_Å": {"Cl": [2.277], "H₂O": [2.002, 2.01, 2.027, 2.06, 2.063]}, "ωB97M-V_chemical_potential_less_that_with_no_outer_waters_kJ_per_mol": -159.0}], "the_first_cluster's_B3LYP-D4_atoms_Å": "Ir 0.000 0.000 0.000; Cl -0.591 0.452 2.152; O -1.993 -0.009 -0.533; O 1.976 0.025 0.580; O 0.515 -0.433 -1.912; O -0.089 -1.979 0.337; O 0.071 1.947 -0.463; H -2.159 0.650 -1.264; H -2.271 -0.928 -0.825; H 2.624 0.466 -0.086; H 2.313 -0.898 0.670; H -0.135 -0.982 -2.454; H 1.465 -0.829 -2.056; H -0.841 -2.425 -0.178; H 0.804 -2.444 0.219; H -0.717 2.192 -1.058; H 0.901 2.308 -0.935; O 3.655 0.985 -1.098; H 3.215 1.776 -1.486; H 4.508 1.283 -0.692; O -2.162 -2.569 -1.072; H -2.887 -3.229 -0.919; H -1.903 -2.593 -2.019; O -1.037 -1.882 -3.462; H -1.584 -1.352 -4.065; H -0.507 -2.460 -4.035; O 1.941 2.908 -1.955; H 1.463 2.689 -2.793; H 2.043 3.872 -1.928; O -1.888 2.107 -2.126; H -1.348 2.086 -2.945; H -2.529 2.862 -2.195; O 3.484 -2.027 -4.775; H 3.244 -1.350 -5.428; H 3.025 -2.828 -5.076; O -4.140 -4.327 -0.546; H -3.897 -5.254 -0.699; H -4.940 -4.193 -1.079; O -3.659 4.143 -2.190; H -3.238 5.011 -2.077; H -4.165 4.224 -3.015; O 2.379 -2.652 0.108; H 2.845 -3.449 0.400; H 2.693 -2.427 -0.801; O 2.853 -1.357 -2.223; H 3.371 -0.558 -1.966; H 3.090 -1.586 -3.158; O 6.009 1.779 0.019; H 5.987 1.771 0.989; H 6.749 1.195 -0.212; O 0.311 1.794 -3.819; H 0.466 1.639 -4.763; H 0.460 0.934 -3.381"}, {"species": "[IrCl(H₂O)₅]²⁺", "spin": "singlet", "spins_tried": ["singlet"], "coordination_number": 6, "shape": "octahedral", "opposite_each_other": ["Cl and H₂O", "H₂O and H₂O", "H₂O and H₂O"], "bonds_to_the_centre": [{"donor": "Cl", "B3LYP-D4_lengths_Å": [2.335], "ωB97M-V_bond_orders": [0.58]}, {"donor": "H₂O", "B3LYP-D4_lengths_Å": [2.063, 2.064, 2.064, 2.065, 2.108], "ωB97M-V_bond_orders": [0.39, 0.39, 0.39, 0.39, 0.3]}], "ωB97M-V_charges_e": {"Ir": 1.29, "Cl": -0.53, "H₂O, on average": 0.25}, "most_positive_proton": {"on": "O", "ωB97M-V_charge_e": 0.456, "B3LYP-D4_bond_length_Å": 0.976}, "ωB97M-V_levels_eV": {"highest filled": -9.918, "lowest empty": 0.252}, "ωB97M-V_dipole_D": 10.27, "ωB97M-V_SMD_solvation_energy_kJ_per_mol": -992.8, "B3LYP-D4_zero_point_energy_kJ_per_mol": 343.9, "symmetry_number": 4, "searched": {"relaxations by the learned potential": 264, "constitutions ranked by DFT": 3, "forms that DFT began to relax": 5}, "B3LYP-D4_harmonic_wavenumbers_cm⁻¹": "127i 77i 10 80 129 139 158 166 172 176 198 211 223 228 343 437 467 470 495 512 630 645 667 673 690 805 816 838 864 868 1594 1597 1599 1600 1607 3676 3679 3685 3689 3696 3744 3748 3751 3755 3765", "B3LYP-D4_atoms_Å": "Ir 0.000 0.000 0.000; Cl -1.521 -0.699 -1.627; O -1.153 -0.869 1.477; O 1.395 0.673 1.429; O -0.992 1.804 0.150; O 1.230 0.793 -1.454; O 1.081 -1.756 -0.095; H -0.955 -0.528 2.370; H 1.558 1.684 -1.228; H -1.751 1.871 -0.461; H 1.670 -1.812 -0.871; H 1.863 -0.058 1.873; H 0.535 -2.564 -0.111; H -1.350 1.978 1.041; H -2.114 -0.758 1.353; H 1.000 1.205 2.144; H 0.799 0.878 -2.326", "its_clusters_with_outer_waters": [{"hydrogen_bonds_given_to_the_outer_waters": 10, "hydrogen_bonds_taken_from_them": 4, "ωB97M-V_charge_on_them_e": 0.77, "B3LYP-D4_bonds_to_the_centre_Å": {"Cl": [2.36], "H₂O": [2.062, 2.065, 2.071, 2.076, 2.1]}, "ωB97M-V_chemical_potential_less_that_with_no_outer_waters_kJ_per_mol": -72.0}], "the_first_cluster's_B3LYP-D4_atoms_Å": "Ir 0.000 0.000 0.000; Cl -1.016 -0.324 -2.105; O -1.594 -0.999 0.879; O 0.906 0.280 1.874; O -0.969 1.812 0.205; O 1.635 0.988 -0.799; O 1.022 -1.785 -0.150; H -1.608 -0.811 1.854; H 1.655 1.976 -0.578; H -1.802 1.910 -0.339; H 1.656 -1.845 -0.930; H 1.743 -0.275 2.017; H 0.400 -2.562 -0.187; H -1.215 2.041 1.142; H -2.501 -0.704 0.528; H 0.271 0.044 2.599; H 1.712 0.895 -1.789; O 4.090 -0.217 -0.166; H 4.865 0.360 -0.239; H 3.309 0.353 -0.346; O -1.446 2.499 2.767; H -2.070 3.214 2.961; H -0.541 2.872 2.886; O 1.758 0.405 -3.400; H 2.031 1.007 -4.110; H 0.805 0.237 -3.530; O -3.230 2.110 -1.153; H -3.135 2.054 -2.116; H -3.718 2.953 -0.966; O 1.246 2.958 2.516; H 1.280 1.987 2.350; H 1.901 3.134 3.208; O -1.251 -0.133 3.392; H -1.409 -0.480 4.283; H -1.491 0.824 3.393; O -3.926 -0.272 -0.013; H -4.552 -0.126 0.713; H -3.790 0.616 -0.428; O 2.834 -1.845 -2.074; H 3.503 -1.391 -1.518; H 2.540 -1.147 -2.696; O 3.110 -1.073 2.226; H 3.615 -0.729 2.978; H 3.616 -0.798 1.421; O 1.830 3.500 -0.112; H 1.131 4.058 -0.486; H 1.633 3.450 0.856; O -0.944 -3.580 -0.031; H -0.831 -4.272 0.639; H -1.424 -2.856 0.422; O -4.570 4.409 -0.606; H -3.982 5.137 -0.348; H -5.186 4.320 0.139"}], "notes_on_the_results": {"doubts": ["[IrCl(H₂O)₅]²⁺: It has an imaginary wavenumber of 127i cm⁻¹, which was counted as real, so it may not be a minimum."]}, "run_times": ["a search by a learned potential (OrbMol-v2, with a cheap continuum), with single points by B3LYP-D4 in C-PCM water in PySCF, 3 runs (3 to 17 atoms): 18 to 125 s each on 8 vCPUs (AMD EPYC).", "relaxation of the likeliest forms by B3LYP-D4 in C-PCM water, in PySCF, 4 runs (17 to 20 atoms): 119 to 1,466 s each on 8 vCPUs (AMD EPYC).", "a search by a learned potential (OrbMol-v2, with a cheap continuum), with single points and forces by B3LYP-D4 in C-PCM water in PySCF, 3 runs (17 to 20 atoms): 143 to 251 s each on 8 vCPUs (AMD EPYC, Intel Xeon).", "relaxation of the likeliest forms by B3LYP-D4 in C-PCM water, in PySCF (3 atoms): 17 s on 4 vCPUs (AMD EPYC).", "vibrations by B3LYP-D4 in C-PCM water, in PySCF, 2 runs (2 to 3 atoms): 5 to 7 s each on 4 vCPUs (AMD EPYC).", "def2-TZVPD single points in PySCF, in four functionals in SMD water, and in ωB97M-V also in C-PCM and a vacuum, 8 runs (2 to 17 atoms): 5 to 584 s each on 4 vCPUs (AMD EPYC).", "vibrations by B3LYP-D4 in C-PCM water, in PySCF, 2 runs (17 atoms): 267 to 328 s each on 16 vCPUs (AMD EPYC).", "a search of outer waters by a learned potential (OrbMol-v2, with a cheap continuum), 2 runs (53 atoms): 597 to 979 s each on 32 vCPUs (AMD EPYC, Intel Xeon).", "relaxation with outer waters by B3LYP-D4 in C-PCM water, in PySCF, 2 runs (53 atoms): 795 to 1,617 s each on 16 vCPUs (AMD EPYC).", "vibrations with outer waters by B3LYP-D4 in C-PCM water, in PySCF, 5 runs (53 atoms): 1,361 to 2,095 s each on 32 vCPUs (AMD EPYC, Intel Xeon).", "def2-TZVPD single points in PySCF, in three functionals in SMD water, 2 runs (53 atoms): 1,359 to 1,525 s each on 16 vCPUs (AMD EPYC).", "relaxation by B3LYP-D4 in C-PCM water, in PySCF (2 atoms): 17 s on 4 vCPUs (AMD EPYC)."]}